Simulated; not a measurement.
{"formula": "Sb2Te3", "space_group": "R-3m", "property": "a calculation that gave no result", "of": "relaxed structure and ground state", "method": {"name": "HSE06", "program": "VASP 6.6.1", "in_general": "The crystal is relaxed with density functional theory in VASP, a plane-wave PAW code, using HSE06, a hybrid functional with a quarter of exact exchange at short range, with spin. DFT starts from a learned potential's guess (PET-MAD or PET-OMat) where that lies near the starting structure, and from the starting structure too where the guess goes far. A few collinear magnetic orders are tried wherever a moment survives, and the relaxation keeps the starting symmetry unless such an order lowers it. All this is at 0 K, for perfectly ordered crystals, without zero-point energy, spin–orbit coupling, a Hubbard U or long-range dispersion forces. VASP gives the energies, forces and stresses, and our own optimiser moves the atoms and the cell, with the stress corrected for the finite cutoff."}, "notes": ["Its times may leave out other runs that it had begun."], "structure": {"relaxed_in": null, "starting_structure": "a measured one from the Crystallography Open Database", "before_relaxation": {"space_group": "R-3m", "cell": {"a": 4.264, "c": 30.458}, "sites": [["Sb", "6c", 0, 0, 0.3988], ["Te", "3a", 0, 0, 0], ["Te", "6c", 0, 0, 0.2128]]}}, "notes_on_the_results": {"notes": ["The electrons did not reach self-consistency."]}, "run_times": {"this_calculation": ["VASP, r²SCAN single point, 2 runs (5 atoms, 49 k-points, spin-polarised, light settings): 41 to 43 s each on 4 vCPUs (AMD EPYC).", "The learned potential PET-OMat, finite-difference Hessian to precondition DFT's relaxation, 7 runs (5 atoms): 6 to 10 s each on 4 vCPUs (AMD EPYC), summing to 54 s.", "VASP, r²SCAN relaxation, 6 runs (5 atoms): from 89 s (49 k-points, 3 steps) to 6.8 min (121 k-points, 6 steps) on 4 vCPUs (AMD EPYC), summing to 22 min.", "VASP, HSE06 relaxation, with its SCF unconverged (5 atoms, 32 k-points): 81 min on 16 vCPUs (AMD EPYC).", "VASP, check of an input that wasn't run, unfinished: 2 s on 16 vCPUs (AMD EPYC).", "Together these used 23 vCPU-hours."]}}